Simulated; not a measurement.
{"formula": "Sr6NiRu2O12", "space_group": "C2/m", "property": "Mössbauer parameters", "of": {"nucleus": "99Ru"}, "method": {"name": "r²SCAN", "program": "dft", "known_error": "In our tests its isomer shifts missed 11 measured ones by 0.06 mm/s on average, of a range of 1.9."}, "notes": ["Those differ slightly, which adds to the error of any difference between the runs, and can by itself fail a check.", "The parameters are for atoms at rest. Velocities are for the γ ray of 89.4 keV. They are calculated without the U, on the structure and in the magnetic order that r²SCAN+U gave. The coupling is eQVzz, for the excited level's tabulated quadrupole moment Q of +231 mb (Stone, IAEA, INDC(NDS)-0833, 2021).", "The hyperfine field rests on the calculated magnetic order, leaves out its orbital and dipolar parts, which can be as large, and isn't given as a value. In our tests on two oxides, with parallel spins, it was 0.9 and 2.9 times the measured one.", "The isomer shift is against Ru metal, from the density at the nucleus by a straight line that is fitted to the measured shifts of 11 sites. Four of those are complex ions, which we calculated in salts of our own choice. We haven't compared this nucleus's calculated couplings with measured ones.", "The gradients are those of the magnetic state, whose order, uneven filling of the orbitals or slight distortion can give a site a gradient or an asymmetry that the structure's symmetry forbids.", "The gradient at Ru depends on how its open d shell is filled, which spin–orbit coupling, left out here, can change. In our tests on four salts of Fe with nearly degenerate d orbitals, the splittings were mostly 1.6 to 3 times too large.", "Where the asymmetry is near 1, the signs and Vzz's axis say little.", "The remaining notes are on the crystal's structure and ground state.", "r²SCAN+U can choose the wrong magnetic order, or give one to a crystal that really has none."], "caution": "The crystal's structure or ground state is in some doubt; see the notes after the results.", "values": {"sites": {"Ru": {"isomer_shift_mm_per_s": 0.05, "quadrupole_coupling_mm_per_s": 0.06, "Vzz_1e21_V_per_m2": 0.81, "asymmetry": 0.89, "Vzz_axis": "towards a neighbouring O", "contact_hyperfine_field_T": null}}}, "structure": {"cell": {"a": 16.538, "b": 5.517, "c": 6.882, "beta": 113.59}, "sites": [["Sr", "4i", 0.112, 0, 0.7089], ["Sr", "4i", 0.2075, 0, 0.2907], ["Sr", "4i", 0.4516, 0, 0.7127], ["Ni", "2a", 0, 0, 0], ["Ru", "4i", 0.3339, 0, 0.0009], ["O", "4e", 0.25, 0.25, 0], ["O", "4i", 0.0561, 0, 0.3305], ["O", "4i", 0.2805, 0, 0.683], ["O", "4i", 0.3855, 0, 0.3162], ["O", "8j", 0.0859, 0.2581, 0.0001]], "relaxed_in": "r²SCAN+U (U = 2.4 eV on Ni)", "starting_structure": "a guess, made by putting other elements into another crystal's structure, and relaxing or resizing it with learned potentials"}, "ground_state": {"method": "r²SCAN+U", "program": "dft", "energy_above_hull_meV_per_atom": 0, "magnetic_order": "antiferromagnetic"}, "notes_on_the_results": {"notes": ["At Ru the calculation gives a contact hyperfine field of size 40.3 T.", "By Löwdin's projections, Ru's d orbitals hold 6.02 electrons, and dxy + dx²−y² − (dxz + dyz)/2 − dz² is −0.04, with z along the axis of Vzz. These counts move charge from anions to cations, so they compare only between sites with like neighbours, and to about 0.03 electron. A positive imbalance makes Vzz more positive, but uneven p orbitals, which aren't counted, often outweigh it.", "The remaining notes are on the crystal's structure and ground state.", "The crystal has moments on Ru, which has no U, and in our tests on such compounds the gap in r²SCAN+U was typically a third of HSE06's.", "The ground state leaves out spin–orbit coupling, which is strong on Ru, and can change or remove the moments, and with them the order and any gap."]}, "run_times": {"this_property": ["r²SCAN single point, 2 runs (42 atoms, spin-polarised): 18 s (24 k-points) and 34 s (80 k-points) on 16 vCPUs (AMD EPYC).", "r²SCAN single point with electric field gradients (42 atoms, 80 k-points, spin-polarised): 56 s on 16 vCPUs (AMD EPYC).", "r²SCAN single point (42 atoms, 80 k-points, spin-polarised): 71 s on 16 vCPUs (AMD EPYC).", "Together these used 48 vCPU-minutes."]}}